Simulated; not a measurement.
{"formula": "Ca3Fe2W2O12", "space_group": "R3m", "property": "band gap", "method": {"name": "HSE06, without phonons or spin–orbit coupling, but for the values that name the coupling", "program": "dft", "known_error": "In our tests on 44 magnetic insulators of 3d metals, HSE06 missed the measured gap, mostly an edge of absorption, by 0.7 eV on average, and was usually too wide."}, "notes": ["Whether the gap is direct is judged in the zone of the magnetic cell, which is twice as large as the crystal's primitive cell and folds its bands.", "Excitations within a partly filled d shell can absorb light far below this gap.", "That is with the moments along c, and is only an estimate, since a magnet's band edges may be other states in the two methods.", "The remaining notes are on the crystal's structure and ground state.", "r²SCAN+U can choose the wrong magnetic order, or give one to a crystal that really has none."], "values": {"band_gap_eV": 2.96, "gap_type": "indirect", "least_direct_gap_eV": 3.04, "band_gap_with_spin_orbit_eV": 2.93, "sizes_of_the_largest_moments_within_atomic_spheres_μB": {"Fe": 4.05, "O": 0.11}}, "structure": {"cell": {"a": 5.48, "c": 27.002}, "sites": [["Ca", "3a", 0, 0, 0], ["Ca", "3a", 0, 0, 0.2501], ["Ca", "3a", 0, 0, 0.5013], ["Fe", "3a", 0, 0, 0.3835], ["Fe", "3a", 0, 0, 0.8781], ["W", "3a", 0, 0, 0.1293], ["W", "3a", 0, 0, 0.6346], ["O", "9b", 0.1665, 0.8335, 0.0943], ["O", "9b", 0.1658, 0.8342, 0.3388], ["O", "9b", 0.1654, 0.8346, 0.5935], ["O", "9b", 0.1773, 0.8227, 0.8444]], "relaxed_in": "r²SCAN+U (U = 2.5 eV on Fe and 3 eV on W)", "starting_structure": "a calculated one from the Materials Project"}, "ground_state": {"method": "r²SCAN+U", "program": "dft", "energy_above_hull_meV_per_atom": 119, "band_gap_eV": 2.13, "band_gap_with_spin_orbit_eV": 2.11, "magnetic_order": "antiferromagnetic"}, "notes_on_the_results": {"notes": ["The gap with spin–orbit coupling is HSE06's, less the 0.03 eV that the coupling takes from the gap in r²SCAN+U on this structure.", "The remaining notes are on the crystal's structure and ground state.", "Another structure of this formula, one from the Materials Project in space group Pm, lies 50 meV per atom below the crystal."]}, "run_times": {"this_property": ["HSE06 single point with band energies (38 atoms, 16 k-points, bands at 4 k-points, spin-polarised): 3.0 min on 16 vCPUs (AMD EPYC)."]}}